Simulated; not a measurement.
{"formula": "Sr2ZnGa4Ge3", "space_group": "P-4m2", "property": "electric field gradients and quadrupole couplings", "method": {"name": "r²SCAN", "program": "dft", "known_error": "In our tests on 74 crystals, 83 quadrupole couplings of various elements lay typically 10% from the measured ones, and within 25% four times in five, though small ones can be far off."}, "notes": ["The gradients are for atoms at rest. Vzz is the tensor's principal value of largest size. A coupling is the size of eQVzz/h, for the isotope's tabulated quadrupole moment Q (Stone, IAEA, INDC(NDS)-0833, 2021). A site's number counts its element's sites in the structure's order."], "caution": "Some of these results are doubtful; see the notes after them.", "values": {"sites": {"Sr": {"Vzz_1e21_V_per_m2": -0.81, "asymmetry": 0.05, "isotope": "87Sr", "quadrupole_coupling_size_MHz": 5.97, "highest_NQR_line_MHz": 0.995}, "Zn": {"Vzz_1e21_V_per_m2": -3.76, "asymmetry": 0.0, "isotope": "67Zn", "quadrupole_coupling_size_MHz": 11.1, "highest_NQR_line_MHz": 3.33}, "Ga1": {"Vzz_1e21_V_per_m2": -3.73, "asymmetry": 0.0, "Vzz_axis": "along c", "isotope": "69Ga", "quadrupole_coupling_size_MHz": 15.4, "highest_NQR_line_MHz": 7.72}, "Ga2": {"Vzz_1e21_V_per_m2": -3.77, "asymmetry": 0.0, "Vzz_axis": "along c", "isotope": "69Ga", "quadrupole_coupling_size_MHz": 15.6, "highest_NQR_line_MHz": 7.79}, "Ga3": {"Vzz_1e21_V_per_m2": -4.51, "asymmetry": 0.69, "Vzz_axis": "at right angles to c", "isotope": "69Ga", "quadrupole_coupling_size_MHz": 18.7, "highest_NQR_line_MHz": 10.1}, "Ge1": {"Vzz_1e21_V_per_m2": -11.9, "asymmetry": 0.0, "isotope": "73Ge", "quadrupole_coupling_size_MHz": 56.4, "highest_NQR_line_MHz": 9.39}, "Ge2": {"Vzz_1e21_V_per_m2": -2.02, "asymmetry": 0.1, "isotope": "73Ge", "quadrupole_coupling_size_MHz": 9.58, "highest_NQR_line_MHz": 1.6}}}, "structure": {"cell": {"a": 4.607, "c": 10.081}, "sites": [["Sr", "2g", 0, 0.5, 0.2429], ["Zn", "1a", 0, 0, 0], ["Ga", "1c", 0.5, 0.5, 0.5], ["Ga", "1d", 0, 0, 0.5], ["Ga", "2g", 0, 0.5, 0.8758], ["Ge", "1b", 0.5, 0.5, 0], ["Ge", "2g", 0, 0.5, 0.6241]], "relaxed_in": "r²SCAN", "starting_structure": "a calculated one from the Alexandria database"}, "ground_state": {"method": "r²SCAN", "program": "dft", "energy_above_hull_meV_per_atom": 74, "magnetic_order": "none"}, "notes_on_the_results": {"notes": ["By Löwdin's projections, Ga1's p orbital along the axis of Vzz holds 0.74 electrons, and the two across it 0.59 each on average; Ga2's p orbital along the axis of Vzz holds 0.73 electrons, and the two across it 0.59 each on average; Ga3's p orbital along the axis of Vzz holds 1.02 electrons, and the two across it 0.71 each on average. These counts move charge from anions to cations, so they compare only between sites with like neighbours, and to about 0.03 electron. In our tests such counts followed large changes of a gradient, but not always those of about 10%.", "At Sr, Zn, Ge1 and Ge2, a coarser mesh of k-points may change the gradient by up to a quarter, or by 0.04 × 10²¹ V/m² where it is small."]}, "run_times": {"this_property": ["r²SCAN single point with electric field gradients, 2 runs (10 atoms): 18 s (968 k-points) and 22 s (1,800 k-points) on 16 vCPUs (AMD EPYC).", "r²SCAN single point (10 atoms, 432 k-points): 36 s on 4 vCPUs (AMD EPYC).", "Together these used 13 vCPU-minutes."]}}